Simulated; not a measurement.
{"formula": "Pd4Pt2In", "space_group": "C2/m", "property": "Bader charges", "method": {"name": "r²SCAN, with Bader's analysis of the density", "program": "our DFT code", "known_error": "In our tests on over 100 crystals, our DFT code's and VASP's mean charges of an element differed by 0.01 e in the median, and by about 0.3 e at most, in perchlorates, where our DFT code's match a calculation with all the electrons."}, "notes": ["Sites are numbered by element in the order of the structure's list, and are given only where an element's atoms differ by 0.05 e or more.", "A Bader charge is not an oxidation state: in a salt it's usually smaller, and in an alloy it also counts how the atoms share the space.", "Our own script averages the atoms' charges, and gives any maximum of the density on a bond between two like atoms of a non-metal or metalloid to those atoms.", "Electrons between the atoms, as in an electride, count as an atom's unless the density has a maximum there.", "The values leave out spin–orbit coupling."], "values": {"mean_charges_e": {"Pd": -0.11, "Pt": -0.24, "In": 0.92}, "charges_of_unlike_sites_e": {"Pd1": -0.17, "Pd2": -0.06}, "mean_basin_volumes_Å3": {"Pd": 15.3, "Pt": 16.9, "In": 13.9}}, "structure": {"cell": {"a": 8.728, "b": 3.96, "c": 6.382, "beta": 99.07}, "sites": [["Pd", "4i", 0.287, 0, 0.8558], ["Pd", "4i", 0.4286, 0, 0.2897], ["Pt", "4i", 0.1438, 0, 0.4319], ["In", "2a", 0, 0, 0]], "relaxed_in": "r²SCAN", "starting_structure": "a calculated one from the Alexandria database"}, "ground_state": {"method": "r²SCAN", "program": "our DFT code", "energy_above_hull_meV_per_atom": 0, "magnetic_order": "none"}, "run_times": {"this_property": ["Our DFT code, r²SCAN single point with Bader charges (7 atoms, 784 k-points): 40 s on 4 vCPUs (AMD EPYC)."]}}